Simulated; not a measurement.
{"formula": "C4H12N6O4S2", "space_group": "C2/c", "property": "refractive index and optical absorption", "method": {"name": "r²SCAN+rVV10 by independent particles, moved to HSE06's gap, without excitons, local fields, phonons or spin–orbit coupling", "program": "dft", "known_error": "In our tests on three crystals of molecules or rare-gas atoms the refractive index was 6 to 9% too high, partly because their relaxed cells are denser than the measured ones."}, "notes": ["Local fields, which are strong in a molecule or a molecular ion, would lower the index most along its bonds, and can halve the birefringence, though they hardly changed a carbonate's.", "The onsets rest on HSE06's gap, which is too narrow in such crystals, and leave out excitons, which lower a real edge and so take back much of that error, or reverse it. In our two tests, that gap lay 0.3 and 0.4 eV above the measured edge of absorption.", "Coordinates of k are in the reciprocal axes of the conventional cell.", "The remaining notes are on the crystal's structure and ground state.", "In a crystal of molecules, the gap in r²SCAN+rVV10 was typically 35 to 45% narrower than by G₀W₀ in our tests."], "values": {"refractive_index_at_long_wavelengths": 1.85, "electronic_permittivity": 3.48, "refractive_index_at_589_nm": 1.95, "refractive_index_at_589_nm_by_polarisation": {"along b": 1.54, "nearly perpendicular to the bc plane": 1.9, "at 5° from c": 2.4}, "birefringence_at_long_wavelengths": 0.622, "birefringence_at_589_nm": 0.853, "abbe_number": 8.4, "onset_of_direct_absorption_at_1_per_μm_eV": 3.17, "onset_above_band_gap_eV": 0.16, "onset_of_direct_absorption_at_10_per_μm_eV": 3.23, "direct_absorption_at_589_nm_per_μm": 0, "efficiency_of_an_ideal_solar_cell_0.5_μm_thick_by_direct_absorption_percent": 2.6}, "structure": {"cell": {"a": 19.593, "b": 6.39, "c": 9.219, "beta": 113.18}, "sites": [["C", "8f", 0.0096, 0.2503, 0.1828], ["C", "8f", 0.0638, 0.2382, 0.9912], ["H", "8f", 0.0774, 0.2354, 0.7869], ["H", "8f", 0.1369, 0.3335, 0.5555], ["H", "8f", 0.1584, 0.1774, 0.9587], ["H", "8f", 0.2114, 0.2139, 0.6062], ["H", "8f", 0.2249, 0.4273, 0.81], ["H", "8f", 0.2247, 0.4913, 0.474], ["O", "8f", 0.1909, 0.3543, 0.6103], ["O", "8f", 0.2436, 0.0256, 0.0826], ["N", "8f", 0.0096, 0.2549, 0.5718], ["N", "8f", 0.0391, 0.2627, 0.4624], ["N", "8f", 0.1056, 0.2343, 0.9074], ["S", "8f", 0.1006, 0.2298, 0.1974]], "relaxed_in": "r²SCAN+rVV10", "starting_structure": "a measured one from the Crystallography Open Database"}, "ground_state": {"method": "r²SCAN+rVV10", "program": "dft", "energy_above_hull_meV_per_atom": 149, "magnetic_order": "none"}, "notes_on_the_results": {"notes": ["Every transition is moved up by 0.74 eV, which makes the least direct gap 3.17 eV, as in HSE06. The band gap in HSE06 is 3.01 eV, and without phonons nothing is absorbed between the two.", "The transition across r²SCAN+rVV10's least direct gap, at the zone-boundary point k = (1, 0, 0), is forbidden or nearly so: its Kane energy 2|p|²/m is under 0.01 eV. The first transition at that point whose mean Kane energy is 1 eV or more lies 0.16 eV higher. But absorption is strong just above that gap, so the transition across the least direct gap doesn't describe the edge.", "Some polarisation reaches 1 per μm at 3.17 eV, but from 4.40 to 4.80 eV none does, and only at 5.03 eV do they all. The first polarisation lies at 5° from c and the last at 7° from c, 12° apart. In between, the strongest absorption falls back to 0.00 per μm, at 3.88 eV.", "Up to 10 eV, the mean ε₂, smoothed by 0.1 eV, has peaks of 7.7 at 3.4 eV, 2.1 at 5.8 eV and 3.3 at 6.9 eV.", "The mean indices, the absorption, its onsets and the efficiency are from n and k averaged over the three principal polarisations, whose permittivities are the eigenvalues of the complex tensor. The electronic permittivity is the mean of those eigenvalues in the static limit, and so needn't be the mean index squared.", "Sunlight (AM1.5G) offers 1.8 mA/cm² above the band gap of 3.01 eV, of which a film 500 nm thick on a mirror, with no reflection at its front, absorbs 1.0 by direct transitions. With only the radiative loss of a perfect absorber with that gap, a film's efficiency would be 2.6%.", "At photon energies where a polarisation has a negative ε₁ and an ε₂ under 0.05, it reflects light and hardly absorbs it, so its k counts as zero in the absorption, the onsets and the efficiency.", "The remaining notes are on the crystal's structure and ground state.", "Its volume ends 8% smaller than in the measured structure from which it began. The calculation leaves out thermal and zero-point expansion."]}, "run_times": {"this_property": ["HSE06 single point with band energies (56 atoms, 16 k-points, bands at 3 k-points): 34 s on 16 vCPUs (Intel Xeon).", "r²SCAN+rVV10 single point with independent-particle optics (56 atoms, 36 k-points, 226 bands, k·p interpolation between the k-points): 17 s on 16 vCPUs (AMD EPYC).", "r²SCAN+rVV10 single point with independent-particle optics (56 atoms, 36 k-points, 1 k-point for the optics, 72 empty bands): 14 s on 16 vCPUs (AMD EPYC).", "Together these used 17 vCPU-minutes."]}}